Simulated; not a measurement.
{"material": "amorphous Dy₀.₇Mg₀.₃O₁.₃₅ on GaN", "family": "amorphous insulators on GaN and silicon carbide", "design": {"channel": "GaN", "host": "Dy", "guest": "Mg", "share": 0.3, "nitrogen": 0}, "what": "one periodic stack of amorphous Dy₀.₇Mg₀.₃O₁.₃₅ and GaN(0001), with two interfaces", "formula": "Dy32Ga120Mg14H18N120O71", "method": "Quenched from the melt with the learned potential PET-MAD, and partly relaxed in r²SCAN (our DFT code) with the channel's inner planes held. The barriers use this stack's line-up, HSE06 edges for the channel, and dielectric-dependent PBE0 edges for the vibrating glass. The channel is two mirrored halves, whose backs are capped with hydrogen and face each other across a gap.", "check_against_measurements": {"summary": "Barriers for holes were compared with 18 photoemission values from three groups, mostly of simple oxides on GaN. A change of insulator within one group's values was 0.63 eV off, against 1.03 eV for predicting no change, but among the metal oxides alone it was hardly better than predicting no change. Barriers for electrons failed the same check (1.6 eV off, no better than no change), and oxynitrides, the interface's own dipole and the other properties are unchecked.", "properties": {"barrier for holes": {"bar": "missed, with an error in a change of 0.63 eV, where 0.5 was allowed and predicting no change gives 1.03", "least_change_taken_as_resolved": "0.65 eV"}}, "failed": {"barrier for electrons": "an error in a change of 1.63 eV, against a bar of 0.50 and 1.60 for predicting no change"}}, "known_limit": "Against 12 measured cases on GaN and SiC, ten of this method's conduction edges were within about 0.8 eV, as often high as low. MgO's was about 3 eV too low, and that of an oxide of Al and Ti 1.5 eV too high. So a change in the barrier for electrons between insulators was no better than predicting none. Where our DFT code holds a lanthanide's 4f shell in the core, it uses pslibrary's PAW files with an added f projector. That projector was set by agreement with VASP, so a repeat in VASP isn't wholly independent.", "caveats": ["The learned potential treated Dy as Y. DFT has Dy with its 4f shell in the core, so the edges leave out any 4f levels.", "By our own rule, a cell is partly crystallised if its cations' strongest Bragg peak is over half a perfect crystal's. Glassy ones have 0.15 to 0.4 of it, and some lie between.", "The hybrid's gaps of these glasses can miss those of real films by about 2 eV either way. Silica's is 9.9 eV against a measured 8.9 (Afanas'ev and Stesmans, 2000), and MgO's barriers on GaN are 2.3 eV for holes and 0.1 for electrons, against a measured 1.2 and 2.8 (Supardan and colleagues, 2019)."], "quench_ps": 13.8, "partly_crystallised": false, "strongest_bragg_peak_of_the_cations": 0.361, "barriers_ev": {"electrons": 1.723, "holes": 0.701}, "r2scan_gap_at_one_k_point_ev": 1.641, "largest_force_left_ev_angstrom": 0.228, "structure_from_learned_potential": {"lattice_angstrom": [[9.567, 5.524, 0.0], [-9.567, 5.524, 0.0], [0.0, 0.0, 45.789]], "sites_fractional": [["Ga", 0.0081, 0.5064, 0.6133], ["Ga", 0.1697, 0.8396, 0.6123], ["Ga", 0.0038, 0.0055, 0.6132], ["Ga", 0.1706, 0.3337, 0.6138], ["Ga", 0.3405, 0.669, 0.6121], ["Ga", 0.3427, 0.1724, 0.6122], ["Ga", 0.5058, 0.502, 0.613], ["Ga", 0.674, 0.8373, 0.6134], ["Ga", 0.509, 0.0075, 0.6122], ["Ga", 0.6718, 0.3375, 0.6118], ["Ga", 0.8385, 0.6694, 0.6123], ["Ga", 0.8413, 0.1729, 0.6137], ["N", 0.1738, 0.673, 0.5991], ["N", 0.3393, 0.0027, 0.5985], ["N", 0.172, 0.1685, 0.5992], ["N", 0.3373, 0.5006, 0.5992], ["N", 0.507, 0.8376, 0.5993], ["N", 0.5063, 0.3381, 0.5978], ["N", 0.672, 0.6707, 0.5987], ["N", 0.8378, 0.0051, 0.5992], ["N", 0.6752, 0.1722, 0.5986], ["N", 0.8402, 0.5039, 0.5987], ["N", 0.0032, 0.8387, 0.5988], ["N", 0.0059, 0.3386, 0.5992], ["Ga", 0.1674, 0.6673, 0.5562], ["Ga", 0.3342, 0.0004, 0.556], ["Ga", 0.1672, 0.1669, 0.5564], ["Ga", 0.3336, 0.4994, 0.5564], ["Ga", 0.5012, 0.834, 0.5563], ["Ga", 0.5007, 0.334, 0.5557], ["Ga", 0.6672, 0.6673, 0.5562], ["Ga", 0.8339, 0.0007, 0.5564], ["Ga", 0.6681, 0.1674, 0.556], ["Ga", 0.8344, 0.5006, 0.5561], ["Ga", 0.0002, 0.8341, 0.5561], ["Ga", 0.0007, 0.3339, 0.5565], ["N", 0.0, 0.5, 0.5421], ["N", 0.1667, 0.8333, 0.5421], ["N", 0.0, 0.0, 0.5421], ["N", 0.1667, 0.3333, 0.5421], ["N", 0.3333, 0.6667, 0.5421], ["N", 0.3333, 0.1667, 0.5421], ["N", 0.5, 0.5, 0.5421], ["N", 0.6667, 0.8333, 0.5421], ["N", 0.5, 0.0, 0.5421], ["N", 0.6667, 0.3333, 0.5421], ["N", 0.8333, 0.6667, 0.5421], ["N", 0.8333, 0.1667, 0.5421], ["Ga", 0.0, 0.5, 0.4993], ["Ga", 0.1667, 0.8333, 0.4993], ["Ga", 0.0, 0.0, 0.4993], ["Ga", 0.1667, 0.3333, 0.4993], ["Ga", 0.3333, 0.6667, 0.4993], ["Ga", 0.3333, 0.1667, 0.4993], ["Ga", 0.5, 0.5, 0.4993], ["Ga", 0.6667, 0.8333, 0.4993], ["Ga", 0.5, 0.0, 0.4993], ["Ga", 0.6667, 0.3333, 0.4993], ["Ga", 0.8333, 0.6667, 0.4993], ["Ga", 0.8333, 0.1667, 0.4993], ["N", 0.1667, 0.6667, 0.4853], ["N", 0.3333, 1.0, 0.4853], ["N", 0.1667, 0.1667, 0.4853], ["N", 0.3333, 0.5, 0.4853], ["N", 0.5, 0.8333, 0.4853], ["N", 0.5, 0.3333, 0.4853], ["N", 0.6667, 0.6667, 0.4853], ["N", 0.8333, 1.0, 0.4853], ["N", 0.6667, 0.1667, 0.4853], ["N", 0.8333, 0.5, 0.4853], ["N", 0.0, 0.8333, 0.4853], ["N", 1.0, 0.3333, 0.4853], ["Ga", 0.1667, 0.6667, 0.4426], ["Ga", 0.3333, 1.0, 0.4426], ["Ga", 0.1667, 0.1667, 0.4426], ["Ga", 0.3333, 0.5, 0.4426], ["Ga", 0.5, 0.8333, 0.4426], ["Ga", 0.5, 0.3333, 0.4426], ["Ga", 0.6667, 0.6667, 0.4426], ["Ga", 0.8333, 1.0, 0.4426], ["Ga", 0.6667, 0.1667, 0.4426], ["Ga", 0.8333, 0.5, 0.4426], ["Ga", 0.0, 0.8333, 0.4426], ["Ga", 1.0, 0.3333, 0.4426], ["N", 0.0, 0.5, 0.4286], ["N", 0.1667, 0.8333, 0.4286], ["N", 0.0, 0.0, 0.4286], ["N", 0.1667, 0.3333, 0.4286], ["N", 0.3333, 0.6667, 0.4286], ["N", 0.3333, 0.1667, 0.4286], ["N", 0.5, 0.5, 0.4286], ["N", 0.6667, 0.8333, 0.4286], ["N", 0.5, 0.0, 0.4286], ["N", 0.6667, 0.3333, 0.4286], ["N", 0.8333, 0.6667, 0.4286], ["N", 0.8333, 0.1667, 0.4286], ["Ga", 0.0, 0.5, 0.3859], ["Ga", 0.1667, 0.8333, 0.3859], ["Ga", 0.0, 0.0, 0.3859], ["Ga", 0.1667, 0.3333, 0.3859], ["Ga", 0.3333, 0.6667, 0.3859], ["Ga", 0.3333, 0.1667, 0.3859], ["Ga", 0.5, 0.5, 0.3859], ["Ga", 0.6667, 0.8333, 0.3859], ["Ga", 0.5, 0.0, 0.3859], ["Ga", 0.6667, 0.3333, 0.3859], ["Ga", 0.8333, 0.6667, 0.3859], ["Ga", 0.8333, 0.1667, 0.3859], ["N", 0.1667, 0.6667, 0.3719], ["N", 0.3333, 1.0, 0.3719], ["N", 0.1667, 0.1667, 0.3719], ["N", 0.3333, 0.5, 0.3719], ["N", 0.5, 0.8333, 0.3719], ["N", 0.5, 0.3333, 0.3719], ["N", 0.6667, 0.6667, 0.3719], ["N", 0.8333, 1.0, 0.3719], ["N", 0.6667, 0.1667, 0.3719], ["N", 0.8333, 0.5, 0.3719], ["N", 0.0, 0.8333, 0.3719], ["N", 1.0, 0.3333, 0.3719], ["H", 0.3333, 1.0, 0.3496], ["H", 0.1667, 0.1667, 0.3496], ["H", 0.3333, 0.5, 0.3496], ["H", 0.5, 0.8333, 0.3496], ["H", 0.6667, 0.6667, 0.3496], ["H", 0.6667, 0.1667, 0.3496], ["H", 0.8333, 0.5, 0.3496], ["H", 0.0, 0.8333, 0.3496], ["H", 1.0, 0.3333, 0.3496], ["Ga", 0.0032, 0.5049, 0.9978], ["Ga", 0.1628, 0.836, 0.9989], ["Ga", 0.0017, 0.009, 0.9991], ["Ga", 0.163, 0.3353, 0.0084], ["Ga", 0.3382, 0.6767, 0.997], ["Ga", 0.331, 0.1675, 0.9983], ["Ga", 0.4932, 0.494, 0.9979], ["Ga", 0.6678, 0.832, 0.9986], ["Ga", 0.4921, 0.002, 0.0037], ["Ga", 0.6693, 0.3373, 0.001], ["Ga", 0.8327, 0.6685, 0.0075], ["Ga", 0.8225, 0.1566, 0.9981], ["N", 0.1684, 0.6701, 0.0128], ["N", 0.3224, 0.0011, 0.0154], ["N", 0.1693, 0.1713, 0.0152], ["N", 0.3313, 0.5055, 0.0133], ["N", 0.5029, 0.8357, 0.014], ["N", 0.4984, 0.3331, 0.0136], ["N", 0.6609, 0.6617, 0.0134], ["N", 0.8319, 0.9981, 0.0138], ["N", 0.6665, 0.1685, 0.0149], ["N", 0.838, 0.5038, 0.0145], ["N", 0.9972, 0.839, 0.014], ["N", 0.9916, 0.3302, 0.0126], ["Ga", 0.1677, 0.6676, 0.0556], ["Ga", 0.3315, 0.0004, 0.0572], ["Ga", 0.1677, 0.1653, 0.0578], ["Ga", 0.3354, 0.5033, 0.057], ["Ga", 0.5004, 0.8332, 0.0565], ["Ga", 0.4992, 0.3327, 0.0562], ["Ga", 0.6642, 0.6663, 0.0571], ["Ga", 0.833, 0.9998, 0.0563], ["Ga", 0.6672, 0.1669, 0.057], ["Ga", 0.834, 0.4988, 0.0575], ["Ga", 0.002, 0.8359, 0.0573], ["Ga", 0.9963, 0.3326, 0.0569], ["N", 0.0, 0.5, 0.0707], ["N", 0.1667, 0.8333, 0.0707], ["N", 0.0, 0.0, 0.0707], ["N", 0.1667, 0.3333, 0.0707], ["N", 0.3333, 0.6667, 0.0707], ["N", 0.3333, 0.1667, 0.0707], ["N", 0.5, 0.5, 0.0707], ["N", 0.6667, 0.8333, 0.0707], ["N", 0.5, 0.0, 0.0707], ["N", 0.6667, 0.3333, 0.0707], ["N", 0.8333, 0.6667, 0.0707], ["N", 0.8333, 0.1667, 0.0707], ["Ga", 0.0, 0.5, 0.1134], ["Ga", 0.1667, 0.8333, 0.1134], ["Ga", 0.0, 0.0, 0.1134], ["Ga", 0.1667, 0.3333, 0.1134], ["Ga", 0.3333, 0.6667, 0.1134], ["Ga", 0.3333, 0.1667, 0.1134], ["Ga", 0.5, 0.5, 0.1134], ["Ga", 0.6667, 0.8333, 0.1134], ["Ga", 0.5, 0.0, 0.1134], ["Ga", 0.6667, 0.3333, 0.1134], ["Ga", 0.8333, 0.6667, 0.1134], ["Ga", 0.8333, 0.1667, 0.1134], ["N", 0.1667, 0.6667, 0.1274], ["N", 0.3333, 1.0, 0.1274], ["N", 0.1667, 0.1667, 0.1274], ["N", 0.3333, 0.5, 0.1274], ["N", 0.5, 0.8333, 0.1274], ["N", 0.5, 0.3333, 0.1274], ["N", 0.6667, 0.6667, 0.1274], ["N", 0.8333, 1.0, 0.1274], ["N", 0.6667, 0.1667, 0.1274], ["N", 0.8333, 0.5, 0.1274], ["N", 0.0, 0.8333, 0.1274], ["N", 1.0, 0.3333, 0.1274], ["Ga", 0.1667, 0.6667, 0.1702], ["Ga", 0.3333, 1.0, 0.1702], ["Ga", 0.1667, 0.1667, 0.1702], ["Ga", 0.3333, 0.5, 0.1702], ["Ga", 0.5, 0.8333, 0.1702], ["Ga", 0.5, 0.3333, 0.1702], ["Ga", 0.6667, 0.6667, 0.1702], ["Ga", 0.8333, 1.0, 0.1702], ["Ga", 0.6667, 0.1667, 0.1702], ["Ga", 0.8333, 0.5, 0.1702], ["Ga", 0.0, 0.8333, 0.1702], ["Ga", 1.0, 0.3333, 0.1702], ["N", 0.0, 0.5, 0.1841], ["N", 0.1667, 0.8333, 0.1841], ["N", 0.0, 0.0, 0.1841], ["N", 0.1667, 0.3333, 0.1841], ["N", 0.3333, 0.6667, 0.1841], ["N", 0.3333, 0.1667, 0.1841], ["N", 0.5, 0.5, 0.1841], ["N", 0.6667, 0.8333, 0.1841], ["N", 0.5, 0.0, 0.1841], ["N", 0.6667, 0.3333, 0.1841], ["N", 0.8333, 0.6667, 0.1841], ["N", 0.8333, 0.1667, 0.1841], ["Ga", 0.0, 0.5, 0.2269], ["Ga", 0.1667, 0.8333, 0.2269], ["Ga", 0.0, 0.0, 0.2269], ["Ga", 0.1667, 0.3333, 0.2269], ["Ga", 0.3333, 0.6667, 0.2269], ["Ga", 0.3333, 0.1667, 0.2269], ["Ga", 0.5, 0.5, 0.2269], ["Ga", 0.6667, 0.8333, 0.2269], ["Ga", 0.5, 0.0, 0.2269], ["Ga", 0.6667, 0.3333, 0.2269], ["Ga", 0.8333, 0.6667, 0.2269], ["Ga", 0.8333, 0.1667, 0.2269], ["N", 0.1667, 0.6667, 0.2409], ["N", 0.3333, 1.0, 0.2409], ["N", 0.1667, 0.1667, 0.2409], ["N", 0.3333, 0.5, 0.2409], ["N", 0.5, 0.8333, 0.2409], ["N", 0.5, 0.3333, 0.2409], ["N", 0.6667, 0.6667, 0.2409], ["N", 0.8333, 1.0, 0.2409], ["N", 0.6667, 0.1667, 0.2409], ["N", 0.8333, 0.5, 0.2409], ["N", 0.0, 0.8333, 0.2409], ["N", 1.0, 0.3333, 0.2409], ["H", 0.3333, 1.0, 0.2631], ["H", 0.1667, 0.1667, 0.2631], ["H", 0.3333, 0.5, 0.2631], ["H", 0.5, 0.8333, 0.2631], ["H", 0.6667, 0.6667, 0.2631], ["H", 0.6667, 0.1667, 0.2631], ["H", 0.8333, 0.5, 0.2631], ["H", 0.0, 0.8333, 0.2631], ["H", 1.0, 0.3333, 0.2631], ["O", 0.1954, 0.6231, 0.8893], ["Dy", 0.5689, 0.935, 0.939], ["Mg", 0.3771, 0.6459, 0.8755], ["O", 0.3533, 0.0233, 0.7039], ["Dy", 0.578, 0.643, 0.9253], ["O", 0.6704, 0.8215, 0.9586], ["O", 0.3579, 0.7092, 0.9572], ["Dy", 0.2225, 0.1271, 0.7999], ["O", 0.5286, 0.5134, 0.6527], ["O", 0.5259, 0.023, 0.6528], ["O", 0.0116, 0.3711, 0.7095], ["O", 0.2161, 0.7631, 0.7617], ["Dy", 0.3813, 0.3611, 0.8628], ["O", 0.8816, 0.434, 0.8927], ["Dy", 0.9087, 0.8179, 0.8144], ["O", 0.3538, 0.6713, 0.653], ["O", 0.8677, 0.1579, 0.7839], ["Dy", 0.5245, 0.1722, 0.8305], ["Mg", 0.6119, 0.4203, 0.7984], ["O", 0.1635, 0.8486, 0.6532], ["O", 0.974, 0.7431, 0.856], ["O", 0.2396, 0.1889, 0.8984], ["Dy", 0.5332, 0.1415, 0.7418], ["Dy", 0.1538, 0.9962, 0.9293], ["O", 0.5495, 0.3622, 0.7101], ["O", 0.8577, 0.5398, 0.7677], ["Mg", 0.6811, 0.5024, 0.671], ["Dy", 0.7072, 0.5368, 0.7363], ["O", 0.6755, 0.3425, 0.6523], ["O", 0.3378, 0.137, 0.7571], ["O", 0.4632, 0.0097, 0.9653], ["Dy", 0.2609, 0.3341, 0.9323], ["Mg", 0.0092, 0.1743, 0.6782], ["O", 0.3822, 0.4959, 0.9014], ["O", 0.4227, 0.292, 0.8187], ["O", 0.0226, 0.5221, 0.654], ["Dy", 0.6887, 0.0123, 0.6831], ["O", 0.169, 0.3024, 0.8481], ["O", 0.7221, 0.626, 0.8978], ["O", 0.506, 0.8352, 0.7019], ["O", 0.8467, 0.6685, 0.6529], ["Dy", 0.8317, 0.3224, 0.9332], ["O", 0.2034, 0.2968, 0.7756], ["O", 0.8648, 0.5369, 0.7035], ["O", 0.1586, 0.1954, 0.711], ["O", 0.3322, 0.178, 0.9574], ["O", 0.1909, 0.6865, 0.7043], ["Dy", 0.3773, 0.8459, 0.802], ["Dy", 0.5825, 0.6837, 0.8093], ["O", 0.9984, 0.0098, 0.6546], ["Dy", 0.8436, 0.3525, 0.6801], ["O", 0.2495, 0.6831, 0.8317], ["O", 0.5411, 0.4888, 0.7667], ["Dy", 0.1804, 0.6889, 0.9336], ["Dy", 0.3435, 0.8525, 0.6745], ["Mg", 0.5174, 0.1904, 0.6753], ["O", 0.9617, 0.9691, 0.9035], ["O", 0.2697, 0.9142, 0.904], ["Mg", 0.5132, 0.1882, 0.9475], ["Dy", 0.1898, 0.4958, 0.68], ["O", 0.7146, 0.5923, 0.8214], ["Dy", 0.5273, 0.6624, 0.6815], ["Dy", 0.8768, 0.8897, 0.7372], ["O", 0.418, 0.5616, 0.8413], ["Dy", 0.1899, 0.0554, 0.6788], ["O", 0.683, 0.3456, 0.9615], ["Dy", 0.3608, 0.3435, 0.7379], ["Dy", 0.1978, 0.8068, 0.86], ["O", 0.5487, 0.8055, 0.8983], ["Dy", 0.1923, 0.9251, 0.7415], ["Mg", 0.9281, 0.0883, 0.9327], ["O", 0.0106, 0.5045, 0.9581], ["O", 0.0089, 0.3875, 0.8268], ["Mg", 0.4574, 0.0856, 0.8903], ["O", 0.3623, 0.1745, 0.6517], ["O", 0.0403, 0.2882, 0.9192], ["O", 0.0649, 0.4437, 0.7683], ["O", 0.7605, 0.8314, 0.8457], ["O", 0.0244, 0.8583, 0.7065], ["O", 0.0418, 0.9347, 0.7707], ["Dy", 0.2244, 0.4836, 0.809], ["O", 0.7235, 0.711, 0.7071], ["O", 0.3959, 0.6575, 0.7829], ["Mg", 0.0568, 0.1149, 0.8717], ["O", 0.4827, 0.9909, 0.8577], ["O", 0.5914, 0.9009, 0.816], ["O", 0.5249, 0.2766, 0.873], ["O", 0.1267, 0.8261, 0.9597], ["O", 0.8533, 0.1798, 0.6549], ["O", 0.1584, 0.3228, 0.6538], ["Mg", 0.8546, 0.829, 0.6717], ["Dy", 0.6721, 0.9596, 0.8606], ["O", 0.7328, 0.3537, 0.831], ["O", 0.626, 0.2535, 0.781], ["Mg", 0.973, 0.1838, 0.8239], ["O", 0.4592, 0.4819, 0.959], ["O", 0.042, 0.0645, 0.9613], ["O", 0.8836, 0.145, 0.8639], ["O", 0.0361, 0.0383, 0.8292], ["O", 0.7979, 0.1248, 0.9578], ["O", 0.6918, 0.8429, 0.6545], ["Mg", 0.6938, 0.9781, 0.7802], ["Dy", 0.0247, 0.2472, 0.7466], ["O", 0.8675, 0.0532, 0.7131], ["Dy", 0.379, 0.7249, 0.74], ["Dy", 0.7636, 0.5006, 0.8651], ["Dy", 0.0348, 0.3879, 0.8744], ["O", 0.3569, 0.5343, 0.7143], ["O", 0.6649, 0.1802, 0.7031], ["Mg", 0.0117, 0.6848, 0.6757], ["Mg", 0.8556, 0.8024, 0.8796], ["Dy", 0.0305, 0.5708, 0.7394], ["O", 0.7499, 0.8295, 0.7762], ["Dy", 0.8565, 0.362, 0.7941], ["O", 0.609, 0.1337, 0.9175], ["O", 0.5188, 0.9494, 0.7598], ["O", 0.2883, 0.9765, 0.819]]}, "structure_after_r2scan": {"lattice_angstrom": [[9.567, 5.524, 0.0], [-9.567, 5.524, 0.0], [0.0, 0.0, 45.789]], "sites_fractional": [["Ga", 0.0065, 0.5041, 0.6133], ["Ga", 0.1684, 0.8375, 0.6124], ["Ga", 0.0027, 0.0034, 0.6133], ["Ga", 0.1692, 0.3312, 0.6136], ["Ga", 0.3389, 0.6662, 0.6123], ["Ga", 0.3408, 0.1698, 0.6122], ["Ga", 0.5055, 0.5, 0.6133], ["Ga", 0.6726, 0.8344, 0.6138], ["Ga", 0.5072, 0.0051, 0.6123], ["Ga", 0.6701, 0.3369, 0.6123], ["Ga", 0.8378, 0.6677, 0.6125], ["Ga", 0.8394, 0.1702, 0.6136], ["N", 0.1726, 0.6707, 0.5992], ["N", 0.338, 0.0006, 0.5984], ["N", 0.1706, 0.1665, 0.599], ["N", 0.3368, 0.4986, 0.5993], ["N", 0.506, 0.8354, 0.5994], ["N", 0.5049, 0.3358, 0.5979], ["N", 0.6714, 0.6691, 0.5988], ["N", 0.8364, 0.0028, 0.5992], ["N", 0.6736, 0.1711, 0.5989], ["N", 0.8391, 0.5022, 0.5988], ["N", 0.0022, 0.8368, 0.5987], ["N", 0.0044, 0.3363, 0.5991], ["Ga", 0.1673, 0.6672, 0.5564], ["Ga", 0.3339, 0.0, 0.5561], ["Ga", 0.167, 0.1666, 0.5564], ["Ga", 0.3337, 0.4993, 0.5565], ["Ga", 0.5011, 0.8337, 0.5565], ["Ga", 0.5006, 0.3339, 0.5559], ["Ga", 0.6672, 0.6671, 0.5564], ["Ga", 0.8336, 0.0003, 0.5565], ["Ga", 0.6679, 0.1675, 0.5563], ["Ga", 0.8342, 0.5003, 0.5563], ["Ga", 0.0001, 0.834, 0.5562], ["Ga", 0.0005, 0.3338, 0.5566], ["N", 0.0, 0.5, 0.5421], ["N", 0.1667, 0.8333, 0.5421], ["N", 0.0, 0.0, 0.5421], ["N", 0.1667, 0.3333, 0.5421], ["N", 0.3333, 0.6667, 0.5421], ["N", 0.3333, 0.1667, 0.5421], ["N", 0.5, 0.5, 0.5421], ["N", 0.6667, 0.8333, 0.5421], ["N", 0.5, 0.0, 0.5421], ["N", 0.6667, 0.3333, 0.5421], ["N", 0.8333, 0.6667, 0.5421], ["N", 0.8333, 0.1667, 0.5421], ["Ga", 0.0, 0.5, 0.4993], ["Ga", 0.1667, 0.8333, 0.4993], ["Ga", 0.0, 0.0, 0.4993], ["Ga", 0.1667, 0.3333, 0.4993], ["Ga", 0.3333, 0.6667, 0.4993], ["Ga", 0.3333, 0.1667, 0.4993], ["Ga", 0.5, 0.5, 0.4993], ["Ga", 0.6667, 0.8333, 0.4993], ["Ga", 0.5, 0.0, 0.4993], ["Ga", 0.6667, 0.3333, 0.4993], ["Ga", 0.8333, 0.6667, 0.4993], ["Ga", 0.8333, 0.1667, 0.4993], ["N", 0.1667, 0.6667, 0.4853], ["N", 0.3333, 1.0, 0.4853], ["N", 0.1667, 0.1667, 0.4853], ["N", 0.3333, 0.5, 0.4853], ["N", 0.5, 0.8333, 0.4853], ["N", 0.5, 0.3333, 0.4853], ["N", 0.6667, 0.6667, 0.4853], ["N", 0.8333, 1.0, 0.4853], ["N", 0.6667, 0.1667, 0.4853], ["N", 0.8333, 0.5, 0.4853], ["N", 0.0, 0.8333, 0.4853], ["N", 1.0, 0.3333, 0.4853], ["Ga", 0.1667, 0.6667, 0.4426], ["Ga", 0.3333, 1.0, 0.4426], ["Ga", 0.1667, 0.1667, 0.4426], ["Ga", 0.3333, 0.5, 0.4426], ["Ga", 0.5, 0.8333, 0.4426], ["Ga", 0.5, 0.3333, 0.4426], ["Ga", 0.6667, 0.6667, 0.4426], ["Ga", 0.8333, 1.0, 0.4426], ["Ga", 0.6667, 0.1667, 0.4426], ["Ga", 0.8333, 0.5, 0.4426], ["Ga", 0.0, 0.8333, 0.4426], ["Ga", 1.0, 0.3333, 0.4426], ["N", 0.0, 0.5, 0.4286], ["N", 0.1667, 0.8333, 0.4286], ["N", 0.0, 0.0, 0.4286], ["N", 0.1667, 0.3333, 0.4286], ["N", 0.3333, 0.6667, 0.4286], ["N", 0.3333, 0.1667, 0.4286], ["N", 0.5, 0.5, 0.4286], ["N", 0.6667, 0.8333, 0.4286], ["N", 0.5, 0.0, 0.4286], ["N", 0.6667, 0.3333, 0.4286], ["N", 0.8333, 0.6667, 0.4286], ["N", 0.8333, 0.1667, 0.4286], ["Ga", 0.0, 0.5, 0.3859], ["Ga", 0.1667, 0.8333, 0.3859], ["Ga", 0.0, 0.0, 0.3859], ["Ga", 0.1667, 0.3333, 0.3859], ["Ga", 0.3333, 0.6667, 0.3859], ["Ga", 0.3333, 0.1667, 0.3859], ["Ga", 0.5, 0.5, 0.3859], ["Ga", 0.6667, 0.8333, 0.3859], ["Ga", 0.5, 0.0, 0.3859], ["Ga", 0.6667, 0.3333, 0.3859], ["Ga", 0.8333, 0.6667, 0.3859], ["Ga", 0.8333, 0.1667, 0.3859], ["N", 0.1667, 0.6667, 0.3719], ["N", 0.3333, 1.0, 0.3719], ["N", 0.1667, 0.1667, 0.3719], ["N", 0.3333, 0.5, 0.3719], ["N", 0.5, 0.8333, 0.3719], ["N", 0.5, 0.3333, 0.3719], ["N", 0.6667, 0.6667, 0.3719], ["N", 0.8333, 1.0, 0.3719], ["N", 0.6667, 0.1667, 0.3719], ["N", 0.8333, 0.5, 0.3719], ["N", 0.0, 0.8333, 0.3719], ["N", 1.0, 0.3333, 0.3719], ["H", 0.3333, 1.0, 0.3496], ["H", 0.1667, 0.1667, 0.3496], ["H", 0.3333, 0.5, 0.3496], ["H", 0.5, 0.8333, 0.3496], ["H", 0.6667, 0.6667, 0.3496], ["H", 0.6667, 0.1667, 0.3496], ["H", 0.8333, 0.5, 0.3496], ["H", 0.0, 0.8333, 0.3496], ["H", 1.0, 0.3333, 0.3496], ["Ga", 0.9985, 0.4996, 0.9973], ["Ga", 0.1597, 0.8317, 0.9986], ["Ga", 0.9993, 0.0064, 0.999], ["Ga", 0.1613, 0.3333, 0.0082], ["Ga", 0.3345, 0.6728, 0.9969], ["Ga", 0.3276, 0.1632, 0.9975], ["Ga", 0.4885, 0.4896, 0.9977], ["Ga", 0.6657, 0.8268, 0.9981], ["Ga", 0.4892, 0.9987, 0.0031], ["Ga", 0.6649, 0.3327, 0.9998], ["Ga", 0.8314, 0.6664, 0.0066], ["Ga", 0.8182, 0.1511, 0.9979], ["N", 0.1644, 0.6656, 0.0127], ["N", 0.3197, 0.9976, 0.0152], ["N", 0.1674, 0.1689, 0.0148], ["N", 0.3291, 0.5036, 0.0137], ["N", 0.5011, 0.8327, 0.0136], ["N", 0.495, 0.3288, 0.0133], ["N", 0.6585, 0.6572, 0.0133], ["N", 0.8291, 0.9939, 0.0138], ["N", 0.6634, 0.1654, 0.0147], ["N", 0.834, 0.5, 0.0138], ["N", 0.9953, 0.8371, 0.0141], ["N", 0.9887, 0.3261, 0.0125], ["Ga", 0.1672, 0.667, 0.0554], ["Ga", 0.331, 0.0, 0.0569], ["Ga", 0.1678, 0.1652, 0.0574], ["Ga", 0.335, 0.5032, 0.0569], ["Ga", 0.5003, 0.833, 0.0561], ["Ga", 0.4988, 0.3322, 0.0558], ["Ga", 0.664, 0.6658, 0.0567], ["Ga", 0.8325, 0.9991, 0.0561], ["Ga", 0.6666, 0.1665, 0.0567], ["Ga", 0.8335, 0.4985, 0.057], ["Ga", 0.0015, 0.8356, 0.057], ["Ga", 0.9958, 0.3322, 0.0566], ["N", 0.0, 0.5, 0.0707], ["N", 0.1667, 0.8333, 0.0707], ["N", 0.0, 0.0, 0.0707], ["N", 0.1667, 0.3333, 0.0707], ["N", 0.3333, 0.6667, 0.0707], ["N", 0.3333, 0.1667, 0.0707], ["N", 0.5, 0.5, 0.0707], ["N", 0.6667, 0.8333, 0.0707], ["N", 0.5, 0.0, 0.0707], ["N", 0.6667, 0.3333, 0.0707], ["N", 0.8333, 0.6667, 0.0707], ["N", 0.8333, 0.1667, 0.0707], ["Ga", 0.0, 0.5, 0.1134], ["Ga", 0.1667, 0.8333, 0.1134], ["Ga", 0.0, 0.0, 0.1134], ["Ga", 0.1667, 0.3333, 0.1134], ["Ga", 0.3333, 0.6667, 0.1134], ["Ga", 0.3333, 0.1667, 0.1134], ["Ga", 0.5, 0.5, 0.1134], ["Ga", 0.6667, 0.8333, 0.1134], ["Ga", 0.5, 0.0, 0.1134], ["Ga", 0.6667, 0.3333, 0.1134], ["Ga", 0.8333, 0.6667, 0.1134], ["Ga", 0.8333, 0.1667, 0.1134], ["N", 0.1667, 0.6667, 0.1274], ["N", 0.3333, 1.0, 0.1274], ["N", 0.1667, 0.1667, 0.1274], ["N", 0.3333, 0.5, 0.1274], ["N", 0.5, 0.8333, 0.1274], ["N", 0.5, 0.3333, 0.1274], ["N", 0.6667, 0.6667, 0.1274], ["N", 0.8333, 1.0, 0.1274], ["N", 0.6667, 0.1667, 0.1274], ["N", 0.8333, 0.5, 0.1274], ["N", 0.0, 0.8333, 0.1274], ["N", 1.0, 0.3333, 0.1274], ["Ga", 0.1667, 0.6667, 0.1702], ["Ga", 0.3333, 1.0, 0.1702], ["Ga", 0.1667, 0.1667, 0.1702], ["Ga", 0.3333, 0.5, 0.1702], ["Ga", 0.5, 0.8333, 0.1702], ["Ga", 0.5, 0.3333, 0.1702], ["Ga", 0.6667, 0.6667, 0.1702], ["Ga", 0.8333, 1.0, 0.1702], ["Ga", 0.6667, 0.1667, 0.1702], ["Ga", 0.8333, 0.5, 0.1702], ["Ga", 0.0, 0.8333, 0.1702], ["Ga", 1.0, 0.3333, 0.1702], ["N", 0.0, 0.5, 0.1841], ["N", 0.1667, 0.8333, 0.1841], ["N", 0.0, 0.0, 0.1841], ["N", 0.1667, 0.3333, 0.1841], ["N", 0.3333, 0.6667, 0.1841], ["N", 0.3333, 0.1667, 0.1841], ["N", 0.5, 0.5, 0.1841], ["N", 0.6667, 0.8333, 0.1841], ["N", 0.5, 0.0, 0.1841], ["N", 0.6667, 0.3333, 0.1841], ["N", 0.8333, 0.6667, 0.1841], ["N", 0.8333, 0.1667, 0.1841], ["Ga", 0.0, 0.5, 0.2269], ["Ga", 0.1667, 0.8333, 0.2269], ["Ga", 0.0, 0.0, 0.2269], ["Ga", 0.1667, 0.3333, 0.2269], ["Ga", 0.3333, 0.6667, 0.2269], ["Ga", 0.3333, 0.1667, 0.2269], ["Ga", 0.5, 0.5, 0.2269], ["Ga", 0.6667, 0.8333, 0.2269], ["Ga", 0.5, 0.0, 0.2269], ["Ga", 0.6667, 0.3333, 0.2269], ["Ga", 0.8333, 0.6667, 0.2269], ["Ga", 0.8333, 0.1667, 0.2269], ["N", 0.1667, 0.6667, 0.2409], ["N", 0.3333, 1.0, 0.2409], ["N", 0.1667, 0.1667, 0.2409], ["N", 0.3333, 0.5, 0.2409], ["N", 0.5, 0.8333, 0.2409], ["N", 0.5, 0.3333, 0.2409], ["N", 0.6667, 0.6667, 0.2409], ["N", 0.8333, 1.0, 0.2409], ["N", 0.6667, 0.1667, 0.2409], ["N", 0.8333, 0.5, 0.2409], ["N", 0.0, 0.8333, 0.2409], ["N", 1.0, 0.3333, 0.2409], ["H", 0.3333, 1.0, 0.2631], ["H", 0.1667, 0.1667, 0.2631], ["H", 0.3333, 0.5, 0.2631], ["H", 0.5, 0.8333, 0.2631], ["H", 0.6667, 0.6667, 0.2631], ["H", 0.6667, 0.1667, 0.2631], ["H", 0.8333, 0.5, 0.2631], ["H", 0.0, 0.8333, 0.2631], ["H", 1.0, 0.3333, 0.2631], ["O", 0.1762, 0.6017, 0.8892], ["Dy", 0.5563, 0.9134, 0.9397], ["Mg", 0.359, 0.6234, 0.8763], ["O", 0.3416, 0.011, 0.7043], ["Dy", 0.5603, 0.6189, 0.9245], ["O", 0.6632, 0.8032, 0.9583], ["O", 0.3472, 0.6986, 0.9569], ["Dy", 0.1947, 0.1044, 0.7997], ["O", 0.5297, 0.5099, 0.6527], ["O", 0.5212, 0.0166, 0.6527], ["O", 0.0031, 0.3533, 0.7086], ["O", 0.2087, 0.7529, 0.7609], ["Dy", 0.3524, 0.3341, 0.8632], ["O", 0.8576, 0.406, 0.8907], ["Dy", 0.8854, 0.7924, 0.8123], ["O", 0.349, 0.6642, 0.6531], ["O", 0.8426, 0.1475, 0.7838], ["Dy", 0.4815, 0.1342, 0.8343], ["Mg", 0.5764, 0.3913, 0.7993], ["O", 0.1607, 0.8441, 0.6531], ["O", 0.9479, 0.7123, 0.855], ["O", 0.2049, 0.1667, 0.899], ["Dy", 0.5187, 0.131, 0.7401], ["Dy", 0.132, 0.9767, 0.9289], ["O", 0.5259, 0.3366, 0.7114], ["O", 0.8777, 0.5702, 0.7691], ["Mg", 0.6861, 0.5091, 0.6734], ["Dy", 0.6918, 0.4988, 0.7404], ["O", 0.6722, 0.3445, 0.6528], ["O", 0.3241, 0.1216, 0.7585], ["O", 0.453, 0.9967, 0.965], ["Dy", 0.2363, 0.311, 0.933], ["Mg", 0.0042, 0.1696, 0.6782], ["O", 0.3597, 0.472, 0.9019], ["O", 0.395, 0.2636, 0.8194], ["O", 0.0179, 0.5153, 0.654], ["Dy", 0.6832, 0.0051, 0.6832], ["O", 0.1438, 0.2781, 0.8474], ["O", 0.694, 0.5922, 0.895], ["O", 0.5011, 0.8284, 0.7023], ["O", 0.8478, 0.6676, 0.6529], ["Dy", 0.8197, 0.3035, 0.9321], ["O", 0.1819, 0.2774, 0.7757], ["O", 0.8551, 0.5243, 0.7045], ["O", 0.1507, 0.1896, 0.7109], ["O", 0.3198, 0.1616, 0.9565], ["O", 0.1841, 0.6776, 0.704], ["Dy", 0.3549, 0.8232, 0.802], ["Dy", 0.5603, 0.6599, 0.8087], ["O", 0.9959, 0.0056, 0.6544], ["Dy", 0.8376, 0.345, 0.6799], ["O", 0.219, 0.6552, 0.8304], ["O", 0.5224, 0.4817, 0.7682], ["Dy", 0.1663, 0.674, 0.9332], ["Dy", 0.3389, 0.8464, 0.6747], ["Mg", 0.513, 0.1914, 0.6754], ["O", 0.9353, 0.9397, 0.9038], ["O", 0.2397, 0.8833, 0.9048], ["Mg", 0.5018, 0.1731, 0.946], ["Dy", 0.1845, 0.4877, 0.6804], ["O", 0.695, 0.568, 0.8202], ["Dy", 0.5217, 0.6531, 0.6822], ["Dy", 0.8543, 0.8588, 0.7371], ["O", 0.3935, 0.5369, 0.8413], ["Dy", 0.1853, 0.0515, 0.6795], ["O", 0.6713, 0.3301, 0.9604], ["Dy", 0.3468, 0.3338, 0.7385], ["Dy", 0.1754, 0.7804, 0.8594], ["O", 0.5312, 0.782, 0.8993], ["Dy", 0.1788, 0.9134, 0.7416], ["Mg", 0.9079, 0.0666, 0.9326], ["O", 0.9984, 0.489, 0.9576], ["O", 0.9814, 0.3681, 0.8274], ["Mg", 0.4292, 0.0393, 0.8923], ["O", 0.3559, 0.1671, 0.6515], ["O", 0.0171, 0.2693, 0.9196], ["O", 0.0448, 0.4246, 0.768], ["O", 0.7349, 0.8045, 0.8454], ["O", 0.0153, 0.8492, 0.7057], ["O", 0.0245, 0.9224, 0.7699], ["Dy", 0.2006, 0.4614, 0.8086], ["O", 0.7099, 0.6815, 0.7067], ["O", 0.374, 0.639, 0.783], ["Mg", 0.027, 0.0868, 0.8709], ["O", 0.4404, 0.9419, 0.8583], ["O", 0.5704, 0.8809, 0.8161], ["O", 0.4706, 0.2196, 0.8748], ["O", 0.1111, 0.8105, 0.9601], ["O", 0.8473, 0.1725, 0.6546], ["O", 0.154, 0.3169, 0.6534], ["Mg", 0.8538, 0.8258, 0.6723], ["Dy", 0.6486, 0.932, 0.8607], ["O", 0.6843, 0.317, 0.8273], ["O", 0.6462, 0.3051, 0.7676], ["Mg", 0.9423, 0.1618, 0.8235], ["O", 0.4413, 0.4649, 0.9594], ["O", 0.0336, 0.0601, 0.9609], ["O", 0.8585, 0.1197, 0.8642], ["O", 0.0053, 0.0128, 0.8283], ["O", 0.7815, 0.1062, 0.9584], ["O", 0.688, 0.836, 0.6549], ["Mg", 0.6764, 0.9617, 0.7809], ["Dy", 0.0045, 0.2267, 0.7466], ["O", 0.856, 0.0299, 0.7133], ["Dy", 0.3707, 0.7166, 0.74], ["Dy", 0.7554, 0.4865, 0.8615], ["Dy", 0.0189, 0.3681, 0.8742], ["O", 0.349, 0.5264, 0.7144], ["O", 0.6571, 0.172, 0.7025], ["Mg", 0.0084, 0.6794, 0.6763], ["Mg", 0.8303, 0.7749, 0.8786], ["Dy", 0.0251, 0.5634, 0.7394], ["O", 0.7337, 0.814, 0.7772], ["Dy", 0.8416, 0.3595, 0.7929], ["O", 0.5952, 0.1073, 0.9165], ["O", 0.5054, 0.9419, 0.7611], ["O", 0.2571, 0.9486, 0.8196]]}, "definitions": "The barrier for holes is the channel's valence edge less the insulator's, and that for electrons is the insulator's conduction edge less the channel's. By our own rule, the glass's valence edge passes over one filled level for every 20 anions, which in oxides usually puts it 0.2 to 0.7 eV under the highest, and with nitrogen can put it further. Its conduction edge passes over up to as many empty levels that are spread over fewer than ten atoms.", "run_times": ["r²SCAN and HSE06 on the channel's crystal in our DFT code (4 atoms): 11 s on 16 vCPUs (Intel Xeon).", "melt, quench and vibrations of the glass with PET-MAD, 6 runs (101 atoms): 882 to 2,712 s each on 4 vCPUs (AMD EPYC, Intel Xeon).", "r²SCAN relaxation of the glass in our DFT code, 6 runs (101 atoms): 106 to 504 s each on 16 vCPUs (AMD EPYC, Intel Xeon).", "levels of the glass in our DFT code, once with HSE06 and twice with dielectric-dependent PBE0, 6 runs (101 atoms): 203 to 520 s each on 16 vCPUs (AMD EPYC, Intel Xeon).", "melt and quench of the insulator on the channel with PET-MAD, 10 runs (285 atoms): 888 to 1,859 s each on 16 vCPUs (AMD EPYC, Intel Xeon).", "r²SCAN relaxation of the stack in our DFT code, 10 runs (375 atoms): 327 to 2,000 s each on 16 vCPUs (AMD EPYC, Intel Xeon)."]}